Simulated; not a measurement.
{"material": "amorphous SiO₂/largely crystalline HfO₂ with an oxide layer of Ge, at 3.6×10¹⁴ cations/cm²", "family": "thinner and thicker dipole layers between amorphous silica and largely crystalline hafnia", "design": {"dopant": "Ge", "codopant": null, "share": 50, "cations": 4}, "added_cations_1e14_per_cm2": {"Ge": 3.63}, "method": "Learned potentials made this structure. NEP89 quenched the two films, and PET-MAD relaxed them, and then, with every mass set to 25 u, melted the middle of the stack at 5000 K, held it at 3200 K for 4.5 ps, cooled it to 1400 K in 9 ps and then to 100 K, and relaxed it. r²SCAN at 500 eV (PAW, Γ point, dipole correction) then relaxed it for up to 12 steps, towards 0.12 eV/Å. Atoms tagged 0 stayed where the potentials put them, and those tagged 2 moved as one body. The undoped stacks' and crystalline oxides' values were calculated beforehand in the DFT code, with the same PAW files. A threshold shift is the vacuum step of a blank, which is the same stack with a layer of HfO₂, less this stack's. The blank's layer has as many cations as this one. What HSE06 adds to the blank is taken from a blank with eight. No cell was tested for whether bonds still join the silica to the hafnia.", "check_against_measurements": "At this dose the method failed its check. With La, Al and Y, mean shifts from the blank were 0.165 V off, where predicting no shift gives 0.166, though the three came out in the measured order. From the stack with no layer, which wasn't the check's zero, they were 0.05 V off. The measured values were interpolated or scaled from other doses, and the other elements and quantities are unchecked at this one. No measured shift was compared for Ge.", "limits": "There is no silicon channel, gate metal or fixed charge, and the layer was put at the interface by hand. The potentials have no explicit long-range electrostatics. PET-MAD's energies favour large dipoles more than r²SCAN's do, so it probably exaggerates differences between layers. The slab's free faces can set its gap. The melt's height is fixed by an assumed volume for each oxide, which the added thickness mostly repeats.", "note": "This is one small glass. Its step scatters from glass to glass by 0.6 to 1.2 V, depending on the layer, so only the mean of many is a prediction. A state's shares are as the DFT code divides it among the atoms, and another division would give other shares.", "zero_of_the_shifts": "The blank only adds HfO₂ to HfO₂, which should shift nothing, yet its vacuum step lies 0.21 ± 0.05 V from that of the stack with no layer, for an unknown cause. So the zero of these shifts is unsure by about that much, and those from the blank were mostly more negative than the measured ones.", "threshold_shift_of_all_cells_V": {"mean": 0.013, "standard_error": 0.075, "cells": 125, "mean_from_the_stack_with_no_layer": 0.232}, "r2SCAN": {"vacuum_step_hafnia_less_silica_eV": -0.276, "slab_gap_eV": 3.194, "highest_filled_state_shares": {"O": 0.94, "Si": 0.0, "Hf": 0.06, "Ge": 0.0}, "lowest_empty_state_shares": {"O": 0.56, "Si": 0.01, "Hf": 0.08, "Ge": 0.35}, "threshold_shift_V": -0.646, "largest_force_left_eV_per_angstrom": 0.269, "dopants": {"Ge": {"effective_coordination_number": 3.95, "oxygen_bond_angstrom": 1.758, "share_of_its_oxygens_on_Si": 0.15, "share_of_its_oxygens_on_Hf": 0.62}}, "Si_O_Si_bridges": 46, "oxygens_on_one_Si": 4, "O_O_bonds": 0}, "structure_from_the_learned_potentials": {"cell_angstrom": [10.5, 10.5, 28.0], "elements": "O O Si Si Si O O O Si O O Si O O Si O Si O Si Si O O O O O Si O Si O O O O Si O Si Si O O Si O O O O Si O O O O O O Si O O Si O O O O O O Si O Si O Si Si O O O Si Si O O O O O O O Hf O O Hf O Hf O Hf Hf O Hf O Hf Hf O O Hf O O O Hf O O O O O O Hf O O Hf O O Hf O O Hf O Hf O Hf O Hf Hf Hf O Hf O Hf O O O Hf O O O O O O O O O Hf O O Hf O O O Ge O O O Ge O O Ge Ge", "tags": "111000111001100110111010000111100000001000100111101011110011111010111000221111211121221112211211222122211221112111112111122122111212121122111112111111111111", "positions_angstrom": [[4.647, 9.488, 10.73], [9.646, 0.699, 10.552], [0.747, 6.184, 11.039], [5.177, 0.056, 6.851], [10.236, 8.836, 7.236], [8.065, 0.122, 8.55], [3.115, 3.46, 12.204], [1.714, 0.197, 10.517], [6.279, 1.082, 12.558], [1.141, 4.42, 7.63], [4.697, 5.555, 5.67], [1.636, 3.242, 11.539], [9.796, 10.386, 14.973], [2.021, 5.082, 5.265], [1.091, 3.98, 6.064], [1.595, 7.21, 11.922], [4.567, 9.173, 12.313], [6.965, 6.523, 6.813], [9.04, 9.987, 9.665], [4.824, 4.86, 9.455], [1.172, 6.302, 9.479], [5.476, 10.496, 8.414], [8.014, 6.799, 9.181], [4.266, 1.364, 6.451], [8.49, 2.088, 6.821], [3.159, 6.142, 5.796], [2.283, 10.496, 5.48], [5.175, 0.313, 9.956], [0.854, 4.649, 11.567], [1.745, 2.734, 9.995], [5.142, 6.256, 10.238], [9.384, 10.019, 6.44], [2.674, 8.983, 5.994], [4.204, 9.258, 6.571], [2.622, 1.268, 6.464], [8.585, 3.684, 6.477], [8.774, 4.814, 7.657], [2.877, 6.382, 7.383], [2.403, 1.317, 9.576], [6.706, 0.15, 6.244], [2.934, 7.616, 5.112], [1.292, 8.655, 6.825], [0.198, 9.813, 12.433], [8.154, 0.487, 6.972], [1.854, 2.555, 5.885], [8.315, 8.899, 10.649], [3.231, 4.733, 9.288], [5.462, 10.268, 13.165], [5.244, 3.677, 10.485], [9.471, 7.399, 7.044], [4.727, 3.638, 12.03], [7.084, 4.106, 5.886], [7.299, 6.578, 11.682], [0.469, 0.581, 11.493], [6.373, 0.873, 10.931], [5.193, 7.708, 12.531], [10.009, 3.853, 5.631], [5.543, 4.683, 8.034], [3.067, 9.125, 12.874], [9.741, 6.672, 11.162], [8.35, 7.267, 10.677], [5.22, 5.086, 12.614], [2.239, 7.778, 13.288], [2.164, 1.002, 8.023], [5.708, 6.393, 11.762], [2.068, 5.464, 8.446], [0.823, 1.998, 12.242], [3.969, 1.388, 9.941], [5.432, 2.437, 12.828], [8.352, 6.4, 7.676], [6.032, 5.204, 6.56], [10.206, 9.215, 8.817], [9.381, 3.322, 21.244], [1.875, 10.182, 20.625], [7.804, 3.054, 16.345], [9.158, 5.726, 15.565], [7.763, 6.418, 17.739], [5.223, 6.53, 17.24], [3.317, 8.583, 21.073], [4.27, 8.602, 15.56], [10.224, 1.934, 19.512], [5.79, 9.674, 16.104], [9.959, 8.666, 22.888], [5.914, 3.654, 20.231], [1.906, 1.588, 22.55], [3.086, 1.546, 20.887], [4.547, 6.618, 15.227], [4.969, 5.646, 19.769], [3.879, 5.117, 17.801], [4.135, 3.364, 21.039], [8.692, 1.403, 21.039], [0.692, 0.263, 18.891], [2.318, 10.389, 17.369], [6.816, 4.738, 21.784], [5.977, 10.365, 19.998], [2.417, 3.523, 17.174], [9.772, 7.016, 21.002], [7.218, 7.729, 22.815], [5.943, 6.602, 21.863], [7.696, 8.519, 16.126], [9.886, 10.157, 20.748], [1.51, 3.538, 20.75], [1.986, 8.634, 22.703], [6.704, 2.04, 20.935], [7.57, 0.78, 18.824], [0.632, 6.909, 22.463], [1.729, 6.798, 20.765], [2.171, 1.813, 19.024], [6.313, 7.348, 18.742], [2.4, 5.009, 19.109], [1.898, 5.013, 22.773], [6.586, 2.044, 17.579], [10.386, 3.926, 16.897], [7.637, 1.179, 13.404], [8.691, 1.543, 15.02], [7.421, 3.661, 18.875], [8.725, 5.226, 21.004], [0.222, 8.82, 18.033], [0.887, 3.593, 18.791], [4.166, 4.601, 15.598], [8.644, 9.731, 17.619], [3.029, 5.159, 21.064], [0.517, 3.371, 22.444], [9.914, 0.691, 17.393], [8.388, 8.526, 21.41], [9.901, 1.406, 22.732], [2.134, 8.33, 17.447], [9.782, 4.869, 19.19], [9.636, 3.124, 14.274], [7.385, 10.319, 21.408], [3.396, 1.581, 17.32], [9.922, 5.196, 22.785], [8.953, 7.888, 13.772], [5.402, 8.374, 20.626], [7.369, 6.702, 20.402], [3.13, 8.298, 19.072], [3.947, 6.749, 22.125], [4.313, 0.007, 21.311], [5.743, 9.258, 18.012], [7.877, 8.805, 19.267], [8.548, 4.68, 17.575], [4.747, 1.197, 19.031], [1.443, 4.621, 14.593], [0.693, 10.256, 22.338], [2.914, 1.967, 15.279], [2.724, 6.564, 16.724], [3.147, 6.62, 13.863], [10.211, 9.103, 13.93], [7.474, 0.476, 16.307], [5.127, 1.034, 16.42], [5.015, 3.416, 18.027], [8.064, 7.11, 15.078], [1.143, 8.216, 14.446], [6.504, 6.532, 14.689], [10.325, 4.384, 15.183], [2.705, 3.66, 15.355]]}, "structure_after_r2SCAN": {"cell_angstrom": [10.5, 10.5, 28.0], "elements": "O O Si Si Si O O O Si O O Si O O Si O Si O Si Si O O O O O Si O Si O O O O Si O Si Si O O Si O O O O Si O O O O O O Si O O Si O O O O O O Si O Si O Si Si O O O Si Si O O O O O O O Hf O O Hf O Hf O Hf Hf O Hf O Hf Hf O O Hf O O O Hf O O O O O O Hf O O Hf O O Hf O O Hf O Hf O Hf O Hf Hf Hf O Hf O Hf O O O Hf O O O O O O O O O Hf O O Hf O O O Ge O O O Ge O O Ge Ge", "tags": "111000111001100110111010000111100000001000100111101011110011111010111000221111211121221112211211222122211221112111112111122122111212121122111112111111111111", "positions_angstrom": [[4.542, 9.493, 10.677], [9.644, 0.681, 10.561], [0.751, 6.144, 11.083], [5.177, 0.056, 6.851], [10.236, 8.836, 7.236], [8.065, 0.122, 8.55], [3.06, 3.525, 12.162], [1.709, 0.185, 10.524], [6.161, 1.068, 12.573], [1.141, 4.42, 7.63], [4.697, 5.555, 5.67], [1.58, 3.225, 11.539], [9.847, 10.538, 14.934], [2.021, 5.082, 5.265], [1.091, 3.98, 6.064], [1.722, 6.969, 12.048], [4.48, 9.153, 12.257], [6.965, 6.523, 6.813], [9.034, 9.98, 9.666], [4.818, 4.845, 9.451], [1.191, 6.277, 9.522], [5.476, 10.496, 8.414], [8.067, 6.759, 9.202], [4.266, 1.364, 6.451], [8.49, 2.088, 6.821], [3.159, 6.142, 5.796], [2.283, 10.496, 5.48], [5.136, 0.316, 9.95], [0.719, 4.586, 11.551], [1.697, 2.721, 9.994], [5.153, 6.242, 10.216], [9.384, 10.019, 6.44], [2.674, 8.983, 5.994], [4.204, 9.258, 6.571], [2.622, 1.268, 6.464], [8.585, 3.684, 6.477], [8.774, 4.814, 7.657], [2.877, 6.382, 7.383], [2.379, 1.316, 9.582], [6.706, 0.15, 6.244], [2.934, 7.616, 5.112], [1.292, 8.655, 6.825], [0.171, 9.764, 12.428], [8.154, 0.487, 6.972], [1.854, 2.555, 5.885], [8.278, 8.897, 10.626], [3.23, 4.709, 9.264], [5.314, 10.272, 13.099], [5.225, 3.676, 10.495], [9.471, 7.399, 7.044], [4.679, 3.665, 12.032], [7.084, 4.106, 5.886], [7.308, 6.565, 11.692], [0.462, 0.546, 11.511], [6.322, 0.865, 10.943], [5.161, 7.715, 12.45], [10.009, 3.853, 5.631], [5.543, 4.683, 8.034], [3.0, 9.075, 12.868], [9.795, 6.782, 11.217], [8.366, 7.269, 10.697], [5.222, 5.099, 12.621], [2.24, 7.727, 13.379], [2.164, 1.002, 8.023], [5.706, 6.393, 11.743], [2.068, 5.464, 8.446], [0.819, 1.962, 12.262], [3.949, 1.412, 9.921], [5.337, 2.439, 12.826], [8.352, 6.4, 7.676], [6.032, 5.204, 6.56], [10.206, 9.215, 8.817], [9.784, 3.068, 21.635], [2.278, 9.929, 21.016], [7.867, 2.878, 16.604], [9.115, 5.618, 15.671], [8.001, 6.202, 18.134], [5.47, 6.234, 17.576], [3.721, 8.329, 21.465], [4.252, 8.434, 16.268], [10.566, 1.675, 19.781], [6.033, 9.268, 16.436], [10.363, 8.413, 23.28], [6.337, 3.316, 20.758], [2.309, 1.334, 22.941], [3.49, 1.293, 21.278], [4.49, 6.494, 15.597], [5.354, 5.319, 20.137], [4.127, 4.816, 18.1], [4.538, 3.111, 21.431], [9.096, 1.15, 21.431], [1.096, -0.096, 19.25], [2.664, 10.166, 17.811], [7.22, 4.485, 22.176], [6.392, 10.099, 20.411], [2.46, 3.367, 17.458], [10.175, 6.763, 21.394], [7.622, 7.476, 23.206], [6.346, 6.349, 22.255], [8.107, 8.355, 16.489], [10.289, 9.904, 21.14], [1.914, 3.285, 21.142], [2.39, 8.381, 23.095], [7.215, 1.843, 21.554], [7.855, 0.607, 19.186], [1.035, 6.655, 22.855], [2.132, 6.544, 21.156], [2.582, 1.606, 19.389], [6.521, 7.03, 19.161], [2.763, 4.714, 19.501], [2.301, 4.76, 23.164], [6.694, 1.754, 17.882], [10.462, 3.842, 17.109], [7.476, 1.142, 13.492], [8.543, 1.499, 15.096], [7.455, 3.376, 19.107], [9.129, 4.972, 21.396], [0.951, 8.425, 18.713], [1.155, 3.342, 19.2], [4.214, 4.464, 15.725], [8.703, 9.587, 18.05], [3.432, 4.905, 21.456], [0.921, 3.117, 22.836], [10.281, 0.081, 17.772], [8.791, 8.272, 21.801], [10.305, 1.152, 23.123], [2.687, 8.096, 17.904], [9.956, 4.533, 19.525], [9.588, 3.056, 14.46], [7.788, 10.066, 21.799], [3.582, 1.43, 17.516], [10.325, 4.943, 23.176], [8.907, 7.959, 13.89], [5.806, 8.12, 21.018], [7.743, 6.43, 20.777], [3.795, 7.964, 19.472], [4.351, 6.496, 22.516], [4.717, -0.247, 21.703], [6.192, 8.997, 18.35], [8.168, 8.579, 19.727], [8.664, 4.433, 17.905], [5.32, 1.173, 19.549], [1.475, 4.435, 14.816], [1.097, 10.002, 22.729], [3.026, 1.832, 15.566], [2.952, 6.255, 17.068], [3.235, 6.756, 14.145], [10.208, 9.157, 13.988], [7.639, 0.301, 16.595], [5.251, 0.576, 16.787], [5.024, 3.019, 17.886], [8.186, 7.106, 15.252], [1.081, 8.171, 14.444], [6.433, 7.071, 15.055], [10.332, 4.267, 15.403], [2.732, 3.528, 15.656]]}, "run_times": ["melt and quench of 2 cells with the learned potential PET-MAD, 64 runs (156 atoms): 2,518 to 5,607 s each on 4 vCPUs (AMD EPYC, Intel Xeon).", "r²SCAN relaxation, 128 runs (156 atoms): 89 to 1,239 s each on 16 vCPUs (AMD EPYC, Intel Xeon).", "HSE06 single point, 3 runs (156 atoms): 444 to 1,556 s each on 16 vCPUs (AMD EPYC, Intel Xeon)."]}